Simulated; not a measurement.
{"formula": "Sr3Ni4Zn2", "space_group": "C2/m", "property": "orbital make-up of the electronic states", "method": {"name": "r²SCAN, with Löwdin's projections of the states", "program": "our DFT code", "known_error": "In our tests on 61 crystals, our DFT code and VASP agreed within 0.05 eV on a centre and 1 point on a share nine times in ten, but another choice of orbitals often changes a share by 10 to 60% of itself, and typically moves a centre by 0.1 eV, or by 0.3 for an early metal's d and 0.7 for a metal's p."}, "notes": ["Our DFT code projects the states on free atoms' orbitals, made orthogonal by Löwdin's method, and our own script averages over energy, so counts and shares are approximate.", "A shell's centre is the mean energy of the middle 80% of its filled states, over all its element's atoms, and its marks are the means around their 10% and 90% points. Its count includes its share of the bonds, so a formally empty shell has one too.", "In our tests against measurement (in arXiv:1505.05245 and arXiv:2007.11150), r²SCAN put the d states of Zn and Cd 1.6 to 3.2 eV too high.", "Energies are from the Fermi level, and states are counted down to −12 eV, or −17 for Zn 3d. A shell may have gaps between its marks, so its centre is a mean and needn't be a level. Weight in a distant band can pull a mark far out, and the centre too.", "Densities of states are of both spins, and are converged to about 5%, except beside narrow peaks and in dips. Those at the Fermi level are averaged over about 0.1 eV, so beside a steep edge they take in its tail.", "The rest of the states lies in shells that aren't named, such as most elements' outer s, or in no orbital, as between the atoms. Most metals' empty p shells aren't projected on, so their neighbours' counts and shares take in part of that weight.", "The empty d shell of Sr is projected on for the shares, and not for the counts.", "The d shell of Sr is wide enough to take in part of the neighbours' states, so its weight at the Fermi level can be too high."], "values": {"filled_shells": {"Ni 3d": {"electrons_per_atom": 9.1, "centre_eV": -1.51, "lower_mark_eV": -2.5, "upper_mark_eV": -0.7}, "Zn 3d": {"electrons_per_atom": 10.0, "centre_eV": -7.24, "lower_mark_eV": -7.4, "upper_mark_eV": -7.1}}, "states_at_the_fermi_level_per_eV_per_atom": 0.51, "mean_states_per_eV_per_atom_in_ranges_from_the_fermi_level": {"−1.5 to 0 eV": 1.62, "−0.3 to 0 eV": 0.56, "0 to 0.3 eV": 0.52, "0 to 1.5 eV": 0.59}, "shares_at_the_fermi_level_percent": {"Ni 3d": 44, "Sr 4d": 24, "Zn 3d": 1, "the rest": 31}, "states_at_the_fermi_level_per_eV_per_atom_of_its_element": {"Sr 4d": 0.37, "Ni 3d": 0.5, "Zn 3d": 0.013}}, "structure": {"cell": {"a": 10.774, "b": 4.201, "c": 8.376, "beta": 103}, "sites": [["Sr", "2a", 0, 0, 0], ["Sr", "4i", 0.3783, 0, 0.6197], ["Ni", "4i", 0.0932, 0, 0.6477], ["Ni", "4i", 0.2467, 0, 0.9176], ["Zn", "4i", 0.3225, 0, 0.2152]], "relaxed_in": "r²SCAN", "starting_structure": "a calculated one from the Alexandria database"}, "ground_state": {"method": "r²SCAN", "program": "our DFT code", "energy_above_hull_meV_per_atom": 33, "magnetic_order": "none"}, "notes_on_the_results": {"notes": ["Within 1.5 eV of the Fermi level the density of states, per eV and atom and averaged over about 0.1 eV, is highest (3.60) at −1.25 eV. It stays above half of that from −2.08 to −1.02 eV, which reaches beyond those 1.5 eV. Within 1.5 eV of the Fermi level it is lowest (0.51) at the Fermi level."]}, "run_times": {"this_property": ["Our DFT code, r²SCAN single point with density of states, 2 runs (9 atoms, 405 k-points, 2,312-point k-mesh for the density of states): 50 to 51 s each on 16 vCPUs (AMD EPYC).", "Of these, the runs added for the analysis of the shells (methods run: r²SCAN) used 13 vCPU-minutes.", "Of these, the runs added for the analysis of the Fermi level (methods run: r²SCAN) used 14 vCPU-minutes.", "A calculation may also rest on runs that weren't added for it."]}}